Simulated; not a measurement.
{"formula": "Sc5MgAl6", "space_group": "Immm", "property": "electric field gradients and quadrupole couplings", "method": {"name": "r²SCAN", "program": "dft", "known_error": "In our tests on 74 crystals, 83 quadrupole couplings of various elements lay typically 10% from the measured ones, and within 25% four times in five, though small ones can be far off."}, "notes": ["The gradients are for atoms at rest. Vzz is the tensor's principal value of largest size. A coupling is the size of eQVzz/h, for the isotope's tabulated quadrupole moment Q (Stone, IAEA, INDC(NDS)-0833, 2021). A site's number counts its element's sites in the structure's order."], "caution": "Some of these results are doubtful; see the notes after them.", "structure": {"cell": {"a": 4.704, "b": 6.853, "c": 14.169}, "sites": [["Sc", "2a", 0, 0, 0], ["Sc", "4i", 0, 0, 0.3396], ["Sc", "4j", 0.5, 0, 0.1675], ["Mg", "2d", 0.5, 0, 0.5], ["Al", "4h", 0, 0.2559, 0.5], ["Al", "8l", 0, 0.248, 0.1675]], "relaxed_in": "r²SCAN", "starting_structure": "a calculated one from the Alexandria database"}, "values": {"sites": {"Sc1": {"Vzz_1e21_V_per_m2": 2.52, "asymmetry": 0.41, "isotope": "45Sc", "quadrupole_coupling_size_MHz": 13.4, "highest_NQR_line_MHz": 2.82}, "Sc2": {"Vzz_1e21_V_per_m2": -0.93, "asymmetry": 0.42, "isotope": "45Sc", "quadrupole_coupling_size_MHz": 4.93, "highest_NQR_line_MHz": 1.04}, "Sc3": {"Vzz_1e21_V_per_m2": -0.34, "asymmetry": 0.78, "isotope": "45Sc", "quadrupole_coupling_size_MHz": 1.81, "highest_NQR_line_MHz": 0.364}, "Mg": {"Vzz_1e21_V_per_m2": -0.41, "asymmetry": 0.53, "isotope": "25Mg", "quadrupole_coupling_size_MHz": 1.96, "highest_NQR_line_MHz": 0.561}, "Al1": {"Vzz_1e21_V_per_m2": 0.9, "asymmetry": 0.95, "Vzz_axis": "along a", "isotope": "27Al", "quadrupole_coupling_size_MHz": 3.2, "highest_NQR_line_MHz": 0.854}, "Al2": {"Vzz_1e21_V_per_m2": 0.81, "asymmetry": 0.08, "Vzz_axis": "along its bonds to Mg and Sc", "isotope": "27Al", "quadrupole_coupling_size_MHz": 2.86, "highest_NQR_line_MHz": 0.857}}}, "ground_state": {"method": "r²SCAN", "program": "dft", "energy_above_hull_meV_per_atom": 53, "magnetic_order": "none"}, "notes_on_the_results": {"notes": ["By Löwdin's projections, Al1's p orbital along the axis of Vzz holds 0.85 electrons, and the two across it 0.87 each on average; Al2's p orbital along the axis of Vzz holds 0.84 electrons, and the two across it 0.85 each on average. These counts move charge from anions to cations, so they compare only between sites with like neighbours, and to about 0.03 electron. In our tests an imbalance of under 0.2 electron followed the gradient poorly.", "At Sc1, Sc2, Sc3 and Mg, a coarser mesh of k-points may change the gradient by up to a quarter, or by 0.04 × 10²¹ V/m² where it is small.", "Where the asymmetry is near 1, Vzz's sign and axis say little.", "The remaining notes are on the crystal's structure and ground state.", "The crystal's relaxation began in space group C2/m with 12 atoms in the primitive cell, and ended within 0.03 Å of the higher symmetry of space group Immm."]}, "run_times": {"this_property": ["r²SCAN single point with electric field gradients, 2 runs (12 atoms): 10 s (384 k-points) and 15 s (880 k-points) on 16 vCPUs (AMD EPYC).", "r²SCAN single point (12 atoms, 384 k-points): 11 s on 16 vCPUs (AMD EPYC).", "Together these used 9.6 vCPU-minutes."]}}